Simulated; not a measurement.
{"formula": "CaMgPuN3", "space_group": "P2_1/m", "property": "orbital make-up of the electronic states", "method": {"name": "r²SCAN, with Löwdin's projections of the states", "program": "our DFT code", "known_error": "In our tests on 61 crystals, our DFT code and VASP agreed within 0.05 eV on a centre and 1 point on a share nine times in ten, but another choice of orbitals often changes a share by 10 to 60% of itself, and typically moves a centre by 0.1 eV, or by 0.3 for an early metal's d and 0.7 for a metal's p."}, "notes": ["Our DFT code projects the states on free atoms' orbitals, made orthogonal by Löwdin's method, and our own script averages over energy, so counts and shares are approximate.", "A shell's centre is the mean energy of the middle 80% of its filled states, over all its element's atoms, and its marks are the means around their 10% and 90% points. Its count includes its share of the bonds, so a formally empty shell has one too.", "What a shell has below the lowest energy that is counted, as in the 2s bands of N, O and F, is left out, so its count can be short.", "Energies are from the Fermi level, and states are counted down to −12 eV. A shell may have gaps between its marks, so its centre is a mean and needn't be a level. Weight in a distant band can pull a mark far out, and the centre too.", "In reality the 5f states of Pu are much changed by spin–orbit coupling and by correlation, which are left out, so their figures are only a rough guide.", "Densities of states are of both spins, and are converged to about 5%, except beside narrow peaks and in dips. Those at the Fermi level are averaged over about 0.1 eV, so beside a steep edge they take in its tail.", "The rest of the states lies in shells that aren't named, such as most elements' outer s, or in no orbital, as between the atoms. Most metals' empty p shells aren't projected on, so their neighbours' counts and shares take in part of that weight.", "The empty d shell of Ca is projected on for the shares, and not for the counts.", "The d shells of Ca and Pu are wide enough to take in part of the neighbours' states, so their weight in the filled states and at the Fermi level can be too high.", "The remaining notes are on the crystal's structure and ground state.", "A partly filled 5f shell has several states in r²SCAN, and a calculation can end in one that is up to 0.1 eV per atom above the lowest, with another gap and another ranking of the magnetic orders. In our tests, r²SCAN's volumes for metals with moments on plutonium ran from 6% too small to 10% too large.", "The ground state's moments on plutonium are the spins alone, without the orbital moments that spin–orbit coupling brings. The real moments on plutonium, and their order, may be quite different, and in many such metals they vanish.", "DFT can miss strong correlation in the 5f bands of plutonium, so the real states at the Fermi level may be quite different.", "r²SCAN can give a metal moments that are too large, or that the real one lacks, and can choose the wrong order."], "caution": "The crystal's structure or ground state is in some doubt; see the notes after the results.", "values": {"filled_shells": {"Pu 6d": {"electrons_per_atom": 1.8, "centre_eV": -3.43, "lower_mark_eV": -4.7, "upper_mark_eV": -1.8}, "Pu 5f": {"electrons_per_atom": 4.9, "centre_eV": -1.73, "lower_mark_eV": -3.2, "upper_mark_eV": -0.7}, "N 2p": {"electrons_per_atom": 4.2, "centre_eV": -2.7, "lower_mark_eV": -4.2, "upper_mark_eV": -1.4}}, "states_at_the_fermi_level_per_eV_per_atom": 0.17, "mean_states_per_eV_per_atom_in_ranges_from_the_fermi_level": {"−1.5 to 0 eV": 0.45, "−0.3 to 0 eV": 0.13, "0 to 0.3 eV": 0.2, "0 to 1.5 eV": 0.44}, "shares_at_the_fermi_level_percent": {"Pu 5f": 64, "N 2p": 24, "Pu 6d": 4, "Ca 3d": 3, "the rest": 4}, "states_at_the_fermi_level_per_eV_per_atom_of_its_element": {"Ca 3d": 0.036, "Pu 6d": 0.047, "Pu 5f": 0.67, "N 2p": 0.083}}, "structure": {"cell": {"a": 5.838, "b": 3.418, "c": 8.026, "beta": 91.72}, "sites": [["Ca", "2e", 0.0816, 0.25, 0.1766], ["Mg", "2e", 0.7583, 0.25, 0.4968], ["Pu", "2e", 0.415, 0.25, 0.8141], ["N", "2e", 0.1072, 0.25, 0.6617], ["N", "2e", 0.4339, 0.25, 0.3305], ["N", "2e", 0.7113, 0.25, 0.0088]], "relaxed_in": "r²SCAN", "starting_structure": "a calculated one from the Alexandria database"}, "ground_state": {"method": "r²SCAN", "program": "our DFT code", "energy_above_hull_meV_per_atom": 60, "magnetic_order": "ferromagnetic"}, "notes_on_the_results": {"notes": ["Within 1.5 eV of the Fermi level the density of states, per eV and atom and averaged over about 0.1 eV, is highest (1.10) at −1.20 eV. Within 1.5 eV of the Fermi level it is lowest (0.10) at −0.20 eV.", "The remaining notes are on the crystal's structure and ground state.", "The ground state's bands, in r²SCAN, touch or overlap only slightly, and that functional can close a real gap."]}, "run_times": {"this_property": ["Our DFT code, r²SCAN single point with density of states, 2 runs (12 atoms, 300 k-points, 1,672-point k-mesh for the density of states, spin-polarised): 84 s to 1.7 min each on 16 vCPUs (Intel Xeon).", "Of these, the runs added for the analysis of the shells (methods run: r²SCAN) used 27 vCPU-minutes.", "Of these, the runs added for the analysis of the Fermi level (methods run: r²SCAN) used 22 vCPU-minutes.", "A calculation may also rest on runs that weren't added for it."]}}